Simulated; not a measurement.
{"formula": "Sc3PtAu2In3", "space_group": "P-62m", "property": "orbital make-up of the electronic states", "method": {"name": "r²SCAN, with Löwdin's projections of the states", "program": "our DFT code", "known_error": "In our tests on 61 crystals, our DFT code and VASP agreed within 0.05 eV on a centre and 1 point on a share nine times in ten, but another choice of orbitals often changes a share by 10 to 60% of itself, and typically moves a centre by 0.1 eV, or by 0.3 for an early metal's d and 0.7 for a metal's p."}, "notes": ["Our DFT code projects the states on free atoms' orbitals, made orthogonal by Löwdin's method, and our own script averages over energy, so counts and shares are approximate.", "A shell's centre is the mean energy of the middle 80% of its filled states, over all its element's atoms, and its marks are the means around their 10% and 90% points. Its count includes its share of the bonds, so a formally empty shell has one too.", "Energies are from the Fermi level, and states are counted down to −12 eV, or −17 for Sc 3d, In 5s and In 5p. A shell may have gaps between its marks, so its centre is a mean and needn't be a level. Weight in a distant band can pull a mark far out, and the centre too.", "Densities of states are of both spins, and are converged to about 5%, except beside narrow peaks and in dips. Those at the Fermi level are averaged over about 0.1 eV, so beside a steep edge they take in its tail.", "The rest of the states lies in shells that aren't named, such as most elements' outer s, or in no orbital, as between the atoms. Most metals' empty p shells aren't projected on, so their neighbours' counts and shares take in part of that weight.", "The d shell of Sc is wide enough to take in part of the neighbours' states, so its weight in the filled states and at the Fermi level can be too high.", "These states are calculated without spin–orbit coupling, which would split Au 5d, In 5p and Pt 5d."], "structure": {"cell": {"a": 7.607, "c": 3.6}, "sites": [["Sc", "3f", 0.3909, 0, 0], ["Pt", "1a", 0, 0, 0], ["Au", "2d", "1/3", "2/3", 0.5], ["In", "3g", 0.7302, 0, 0.5]], "relaxed_in": "r²SCAN", "starting_structure": "a calculated one from the Open Quantum Materials Database"}, "values": {"filled_shells": {"Sc 3d": {"electrons_per_atom": 1.8, "centre_eV": -2.05, "lower_mark_eV": -5.8, "upper_mark_eV": -0.2}, "Pt 5d": {"electrons_per_atom": 9.0, "centre_eV": -3.61, "lower_mark_eV": -4.9, "upper_mark_eV": -2.1}, "Au 5d": {"electrons_per_atom": 9.5, "centre_eV": -5.2, "lower_mark_eV": -5.8, "upper_mark_eV": -4.3}, "In 5s": {"electrons_per_atom": 1.2, "centre_eV": -6.13, "lower_mark_eV": -8.5, "upper_mark_eV": -2.0}, "In 5p": {"electrons_per_atom": 2.5, "centre_eV": -2.92, "lower_mark_eV": -6.5, "upper_mark_eV": -0.5}}, "states_at_the_fermi_level_per_eV_per_atom": 0.39, "mean_states_per_eV_per_atom_in_ranges_from_the_fermi_level": {"−1.5 to 0 eV": 0.54, "−0.3 to 0 eV": 0.49, "0 to 0.3 eV": 0.31, "0 to 1.5 eV": 0.65}, "shares_at_the_fermi_level_percent": {"Sc 3d": 57, "In 5p": 22, "Pt 5d": 3, "Au 5d": 3, "In 5s": 1, "the rest": 14}, "states_at_the_fermi_level_per_eV_per_atom_of_its_element": {"Sc 3d": 0.68, "Pt 5d": 0.11, "Au 5d": 0.052, "In 5s": 0.014, "In 5p": 0.26}}, "ground_state": {"method": "r²SCAN", "program": "our DFT code", "energy_above_hull_meV_per_atom": 0, "magnetic_order": "none"}, "notes_on_the_results": {"notes": ["Within 1.5 eV of the Fermi level the density of states, per eV and atom and averaged over about 0.1 eV, is highest (1.44) at +1.30 eV. Within 1.5 eV of the Fermi level it is lowest (0.26) at +0.35 eV."]}, "run_times": {"this_property": ["Our DFT code, r²SCAN single point with density of states (9 atoms, 360 k-points, 1,800-point k-mesh for the density of states): 28 s on 16 vCPUs (AMD EPYC)."]}}